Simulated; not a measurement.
{"formula": "Ca2Cu[B(OH)4]2(OH)4", "space_group": "P-1", "property": "lattice thermal conductivity", "of": {"temperature_K": 300}, "method": {"name": "harmonic phonons by finite displacements in r²SCAN", "program": "Our DFT code for the forces and phonopy 4.13 for the interpolation, with our own scripts for the force constants and sums", "known_error": "In our tests of r²SCAN, 11 of 136 crystals with a measured structure had an imaginary mode, and in 7 crystals whose lowest mode was at 20i to 73i cm⁻¹, VASP's lay within 9 cm⁻¹ of it."}, "notes": ["Wavevectors q are in the reciprocal axes of the conventional cell.", "The remaining notes are on the crystal's structure and ground state.", "A real form can lie above another if it is made at high pressure or temperature. DFT can also misrank two forms, as r²SCAN puts rutile above anatase, and hcp Co above bcc.", "r²SCAN can choose the wrong magnetic order, or give one to a crystal that really has none."], "caution": "The crystal's structure or ground state is in some doubt; see the notes after the results.", "values": {"conductivity_W_per_m_K": null}, "structure": {"cell": {"a": 5.666, "b": 5.692, "c": 8.032, "alpha": 83.28, "beta": 70.84, "gamma": 89.14}, "sites": [["Ca", "2i", 0.2235, 0.4957, 0.7619], ["Cu", "1a", 0, 0, 0], ["H", "2i", 0.0489, 0.0452, 0.6285], ["H", "2i", 0.2029, 0.2277, 0.1759], ["H", "2i", 0.1928, 0.636, 0.3794], ["H", "2i", 0.3021, 0.7091, 0.0417], ["H", "2i", 0.4391, 0.06, 0.8983], ["H", "2i", 0.4819, -0.0044, 0.3835], ["B", "2i", 0.2499, 0.2824, 0.4095], ["O", "2i", 0.1038, 0.2119, 0.5969], ["O", "2i", 0.0948, 0.2432, 0.2981], ["O", "2i", 0.1453, 0.6932, 0.0205], ["O", "2i", 0.3153, 0.1735, 0.9475], ["O", "2i", 0.3246, 0.5328, 0.3954], ["O", "2i", 0.4896, 0.1638, 0.3494]], "relaxed_in": "r²SCAN", "starting_structure": "a measured one from the Crystallography Open Database"}, "ground_state": {"method": "r²SCAN", "program": "our DFT code", "energy_above_hull_meV_per_atom": 7, "magnetic_order": "antiferromagnetic"}, "notes_on_the_results": {"notes": ["No conductivity was calculated, since the Boltzmann equation needs every phonon to be real.", "There are imaginary modes at 8 of the 8 wavevectors that were calculated. The lowest calculated mode is 306i cm⁻¹ at q = (0, 1/2, 0). It has 87% of its kinetic energy on H and 12% on O, and moves the atoms mostly along c. H moves furthest. So the crystal would distort at 0 K, unless zero-point motion prevents it. Heat can make such a structure stable, which harmonic phonons can't show.", "The remaining notes are on the crystal's structure and ground state.", "The crystal lies 7 meV per atom above another structure of this formula, a measured one (COD 1565024) in space group P-1 too but with its atoms arranged differently.", "Without a U, the gap in r²SCAN of a compound with moments on an open d shell can be several times too narrow."]}, "run_times": {"this_property": ["Our DFT code, r²SCAN single point, 406 runs (spin-polarised): from 18 s (58 atoms, 48 k-points) to 72 s (116 atoms, 24 k-points) on 16 vCPUs, summing to 4.7 h.", "Our DFT code, PBEsol+U single point, 3 runs (58 atoms, spin-polarised): from 13 s (3×3×3 k-mesh) to 37 s (96 k-points) on 16 vCPUs (AMD EPYC), summing to 64 s.", "Our DFT code, PBEsol+U search for the lowest filling of the orbitals (58 atoms, 8 k-points, spin-polarised, light settings): 43 s on 4 vCPUs (AMD EPYC).", "Our DFT code, PBEsol+U relaxation (58 atoms, 3×3×3 k-mesh, spin-polarised, 9 steps): 35 s on 16 vCPUs (AMD EPYC).", "Our DFT code, PBEsol+U single point with band energies, 2 runs (58 atoms, 96 k-points, spin-polarised): 74 s (bands at 101 k-points) and 82 s (bands at 107 k-points) on 16 vCPUs (AMD EPYC).", "Our DFT code, PBEsol+U DFPT permittivity and Born charges with their ground state (58 atoms, 36 k-points, further k-points of its own for the field's response, spin-polarised): 84 s on 16 vCPUs (AMD EPYC).", "phonopy, phonon spectrum and thermal properties from given force constants (29 atoms): 18 s on 4 vCPUs (AMD EPYC).", "phonopy, phonon density of states from given force constants (29 atoms): 7 s on 4 vCPUs (AMD EPYC).", "Together these used 77 vCPU-hours."]}}